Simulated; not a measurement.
{"formula": "Ba2Pt8Ge", "space_group": "Amm2", "property": "band gap", "method": {"name": "HSE06, without phonons or spin–orbit coupling", "program": "dft", "known_error": "In our tests HSE06 closed several narrow gaps, of up to 0.3 eV, and an optical one of 0.75 eV. A zero can also be false where the real crystal has a lower symmetry."}, "values": {"band_gap_eV": 0.0, "band_gap_with_spin_orbit_eV": null}, "structure": {"cell": {"a": 4.236, "b": 18.328, "c": 5.621}, "sites": [["Ba", "4d", 0, 0.1219, 0], ["Pt", "2a", 0, 0, 0.4955], ["Pt", "2b", 0.5, 0, 0.1563], ["Pt", "4d", 0, 0.2014, 0.4984], ["Pt", "4e", 0.5, 0.1128, 0.497], ["Pt", "4e", 0.5, 0.2495, 0.7473], ["Ge", "2b", 0.5, 0, 0.729]], "relaxed_in": "r²SCAN", "starting_structure": "a guess, made by putting other elements into another crystal's structure, and relaxing or resizing it with learned potentials"}, "ground_state": {"method": "r²SCAN", "program": "dft", "energy_above_hull_meV_per_atom": 0, "band_gap_eV": 0.0, "band_gap_with_spin_orbit_eV": 0.0, "magnetic_order": "none"}, "notes_on_the_results": {"notes": ["HSE06 with spin–orbit coupling wasn't run, since so plain a metal would have no gap with it either."]}, "run_times": {"this_property": ["HSE06 single point with band energies (11 atoms, 105 k-points, bands at 13 k-points): 62 s on 16 vCPUs (AMD EPYC)."]}}